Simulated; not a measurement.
{"formula": "K3PtO2", "space_group": "Pnnm", "property": "orbital make-up of the electronic states", "method": {"name": "r²SCAN, with Löwdin's projections of the states", "program": "our DFT code", "known_error": "In our tests on 61 crystals, our DFT code and VASP agreed within 0.05 eV on a centre and 1 point on a share nine times in ten, but another choice of orbitals often changes a share by 10 to 60% of itself, and typically moves a centre by 0.1 eV, or by 0.3 for an early metal's d and 0.7 for a metal's p."}, "notes": ["Our DFT code projects the states on free atoms' orbitals, made orthogonal by Löwdin's method, and our own script averages over energy, so counts and shares are approximate.", "A shell's centre is the mean energy of the middle 80% of its filled states, over all its element's atoms, and its marks are the means around their 10% and 90% points. Its count includes its share of the bonds, so a formally empty shell has one too.", "What a shell has below the lowest energy that is counted, as in the 2s bands of N, O and F, is left out, so its count can be short.", "Energies are from the valence-band top, and states are counted down to −12 eV, or −17 for K 3p. A shell may have gaps between its marks, so its centre is a mean and needn't be a level. Weight in a distant band can pull a mark far out, and the centre too.", "The shares of the highest filled and the lowest empty state are means over any states that are degenerate with them. Those within 0.3 eV can differ, since a flatter band nearby can outweigh that state.", "The rest of the states lies in shells that aren't named, such as most elements' outer s, or in no orbital, as between the atoms. Most metals' empty p shells aren't projected on, so their neighbours' counts and shares take in part of that weight.", "These states are calculated without spin–orbit coupling, which would split Pt 5d.", "The remaining notes are on the crystal's structure and ground state.", "The magnetic orders were compared without spin–orbit coupling, which is strong on Pt, and can change which is lowest.", "r²SCAN can choose the wrong magnetic order, or give one to a crystal that really has none."], "caution": "The crystal's structure or ground state is in some doubt; see the notes after the results.", "values": {"filled_shells": {"K 3p": {"electrons_per_atom": 5.9, "centre_eV": -14.55, "lower_mark_eV": -15.0, "upper_mark_eV": -14.3}, "Pt 5d": {"electrons_per_atom": 8.6, "centre_eV": -2.61, "lower_mark_eV": -5.0, "upper_mark_eV": -0.5}, "O 2p": {"electrons_per_atom": 5.1, "centre_eV": -3.35, "lower_mark_eV": -5.5, "upper_mark_eV": -1.0}}, "shares_within_0.3_eV_of_the_valence_band_top_percent": {"Pt 5d": 51, "O 2p": 44, "the rest": 4}, "shares_within_0.3_eV_of_the_conduction_band_bottom_percent": {"Pt 5d": 52, "O 2p": 43, "the rest": 6}, "shares_of_the_highest_filled_state_percent": {"Pt 5d": 50, "O 2p": 46, "the rest": 3}, "shares_of_the_lowest_empty_state_percent": {"Pt 5d": 53, "O 2p": 40, "the rest": 6}}, "structure": {"cell": {"a": 5.761, "b": 10.623, "c": 4.342}, "sites": [["K", "2a", 0, 0, 0], ["K", "4g", 0.3977, 0.2295, 0], ["Pt", "2c", 0, 0.5, 0], ["O", "4g", 0.2588, 0.6169, 0]], "relaxed_in": "r²SCAN", "starting_structure": "a calculated one from the Open Quantum Materials Database"}, "ground_state": {"method": "r²SCAN", "program": "our DFT code", "energy_above_hull_meV_per_atom": 16, "magnetic_order": "antiferromagnetic", "kind_of_order_is_decided_in_this_method": false}, "notes_on_the_results": {"notes": ["The highest energy at which K 3p holds most of the states is −14.18 eV, and the next band begins 8.30 eV above that.", "The remaining notes are on the crystal's structure and ground state.", "The crystal lies 16 meV per atom above another structure of this formula, one built by analogy in space group P4_12_12.", "The magnetic order is undecided, since the lowest states are too close to rank with confidence.", "The gap depends on the order: in r²SCAN and on the same k-points, another state, with a net moment of 1.0 μB per formula unit, has a gap that is 0.12 eV narrower.", "Without a U, the gap in r²SCAN of a compound with moments on an open d shell can be several times too narrow."]}, "run_times": {"this_property": ["Our DFT code, r²SCAN single point with density of states (24 atoms, 60 k-points, 420-point k-mesh for the density of states, spin-polarised): 3.4 min on 16 vCPUs (Intel Xeon)."]}}